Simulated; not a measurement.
{"fragment": "CH3C(CH)CH2", "formula": "C4H6", "face": "W(110)", "about": "Part of a network of reactions for the thermal atomic layer deposition of W on itself. The slab was cut from the crystal at rev-vdW-DF2's lattice (a = 3.172 Å), and is 6.7 Å thick, with its lowest 50% of atoms held. In rev-vdW-DF2's tests of this slab with Cl, CO and an adatom, a finer k-mesh than the energies' moved an energy of adsorption by up to 0.04 eV (2.1%), a wider cell (where the site was the same) by 0.010 eV (0.5%), and more held layers by 0.02 eV (0.8%), where the percentages are of those energies' mean size.", "method": "Plane-wave PAW DFT. rev-vdW-DF2 made the structures and vibrations, from starts that learned potentials proposed, and r²SCAN+rVV10, optB88-vdW and RPBE are single points on those structures. optB88-vdW is close kin to rev-vdW-DF2, so their agreement shows little, and RPBE has no dispersion, so it binds large fragments too weakly. A star marks what is adsorbed. Each fragment is alone in its cell on a clean face, where a film that grows is crowded and rough. Energies are electronic, with no zero-point energy unless they say so. The slab is W64, with its lowest 32 atoms held, in a cell of 1.14 nm² by 25 Å, with a dipole correction. Its k-mesh is 3×3 for structures and 3×3 for energies, which are extrapolated from a Gaussian smearing of 0.2 eV. Each energy had a search for lower electronic states. rev-vdW-DF2's also tested for a magnet, and the other methods have spin only where it found one. Free molecules and solids were relaxed in rev-vdW-DF2 too, in cells and meshes of their own, and each method has one cutoff for them and the slab. Atoms count as bonded within 1.22 times the sum of their covalent radii plus 0.1 Å, and hollows of different stacking aren't told apart. Wavenumbers are with the slab held still, so by the reduced mass the stretch of a bond to one of its atoms is too low, by up to about half where that atom is much the lighter.", "search": "The learned potential PET-MAD relaxed 112 starts, which were made by docking it at random sites. It then tried 64 changes to the lowest. Another learned potential relaxed 144 more starts. DFT relaxed 3 of the proposed structures.", "known_errors": ["Against 9 binding energies of H, O and small molecules on Ru, Rh and Ir, derived from measurements, the mean absolute error was 0.33 eV (29% of the mean size) in rev-vdW-DF2, 0.49 (43%) in r²SCAN+rVV10, 0.33 (29%) in optB88-vdW and 0.29 (25%) in RPBE. In rev-vdW-DF2, all of them were too strong. RPBE's error is mostly that of NH₃ and two alkanes, which it binds too weakly or not at all. In rev-vdW-DF2, 7 differences between them of over 0.2 eV (0.61 on average) were 25% off, and 100% had the right sign. So rev-vdW-DF2 missed our pass mark (0.2 eV and 25%, with differences under 50% off and 85% right in sign). Trends between faces are barely tested. No measured case had a halogen, a precursor or a large ligand, or was on Mo or a compound.", "A random 75 early fragments were searched again, about three times as hard and from another seed. In rev-vdW-DF2 that found a state over 0.1 eV lower (3% of a mean formation energy) in 6 of them, by at most 0.8 eV. The larger ones among them had had about 50 to 65 starts on PET-MAD, where later ones have 112."], "formation_energy_eV": {"reaction": "4 CH4(g) → CH3C(CH)CH2* + 5 H2(g)", "rev-vdW-DF2": 1.66, "r²SCAN+rVV10": 1.78, "optB88-vdW": 1.81, "RPBE": 3.16, "range": "1.50 eV, 71% of their mean size (0.15 eV without RPBE)", "signs": "agree"}, "in_rev-vdW-DF2": {"bonded": "C to 3 W; H to 1 W (×2); C to 1 W; C to 2 W", "bonds_to_the_slab_Å": {"C1–W(s)": [2.18, 2.26, 2.33], "H2–W(s)": [2.08], "C3–W(s)": [2.26], "C4–W(s)": [2.34, 2.38], "H5–W(s)": [2.03]}, "own_bonds_Å": {"C1–H2": 1.15, "C1–C3": 1.45, "C3–C4": 1.45, "C4–H5": 1.16, "C3–C7": 1.5}, "bader_charge_e": -1.11, "bader_charges_e": {"C1": -0.68, "C3": -0.12, "C4": -0.38, "C7": 0.04}, "work_function_eV": {"clean": 5.02, "with_it": 4.46}, "d_band_centre_of_the_bonded_atoms_when_clean_eV": 0.0, "largest_move_of_a_slab_atom_Å": 0.1, "wavenumbers_cm-1": "126 150 199 214 274 352 364 459 496 565 706 769 834 968 993 1006 1101 1129 1267 1277 1353 1386 1426 1427 2336 2447 2918 2968 2982 3015", "poses_and_their_eV_above_it_on_the_structures_mesh": [["C to 3 W; H to 1 W (×2); C to 1 W; C to 2 W", 0.0], ["C to 3 W (×2); C to 1 W; H to 1 W", 0.03], ["C to 3 W; H to 1 W (×2); C to 1 W; C to 2 W", 0.07]], "structure_Å": "C1 0.00 0.00 1.55; H2 0.91 -0.54 1.99; C3 -1.17 -0.48 2.26; C4 -2.42 0.17 1.91; H5 -2.35 1.32 2.03; H6 -3.30 -0.16 2.47; C7 -1.08 -1.47 3.39; H8 -0.92 -0.93 4.34; H9 -2.02 -2.04 3.48; H10 -0.25 -2.17 3.24; W(s) -1.53 -0.99 0.09; W(s) 1.28 -1.05 0.00; W(s) 0.28 1.57 0.07; W(s) -2.54 1.62 0.03"}, "run_times": ["a search for a fragment's poses with the learned potential PET-MAD (74 atoms): 252 s on 16 vCPUs (AMD EPYC).", "relaxations with a learned potential, and not DFT (74 atoms): 11 s on one shared H100.", "rev-vdW-DF2 relaxation of a slab, 4 runs (64 to 74 atoms): 78 to 578 s each on 16 vCPUs (AMD EPYC, Intel Xeon).", "rev-vdW-DF2 single point on a slab, with a search for lower electronic states, 4 runs (64 to 74 atoms): 122 to 1,603 s each on 16 vCPUs (AMD EPYC, Intel Xeon).", "r²SCAN+rVV10 single point on a slab, with a search for lower electronic states, 2 runs (64 to 74 atoms): 151 to 308 s each on 16 vCPUs (AMD EPYC).", "optB88-vdW single point on a slab, with a search for lower electronic states, 2 runs (64 to 74 atoms): 45 to 66 s each on 16 vCPUs (AMD EPYC).", "RPBE single point on a slab, with a search for lower electronic states, 2 runs (64 to 74 atoms): 29 to 42 s each on 16 vCPUs (AMD EPYC).", "rev-vdW-DF2 force constants of an adsorbate by finite differences in the DFT code, 2 runs (74 atoms): 1,202 to 2,487 s each on 16 vCPUs (AMD EPYC, Intel Xeon)."]}